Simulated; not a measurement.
{"subject": "Segregation of H as an interstitial to the metastable form of the Σ5 (310)[001] symmetric tilt boundary of CuAl2 (θ phase)", "series": ["Guests as interstitials at the metastable form of the Σ5 (310)[001] symmetric tilt boundary of CuAl2 (θ phase), in which the guest changes", "H as an interstitial at the grain boundaries of CuAl2 (θ phase), in which the boundary changes"], "method": "Plane-wave PAW r²SCAN, at a cutoff of 510 eV, with no spin–orbit coupling, zero-point energy or entropy. The periodic cell has 168 sites and one guest for every 0.91 nm² of the boundary, 9.6 Å from its images. Its size is fixed, and its second boundary, whose atoms are held, is 13.4 Å away. The learned potential PET-MAD proposed forms at the boundary from 66 starts. r²SCAN relaxed 8 of those forms, mostly the likeliest to be lowest. The perfect crystal, in a cell of 96 sites, was searched likewise. Throughout, the perfect crystal included, the guest is an added atom. It may prefer another sort of site, which isn't compared here. A guest beside a vacancy wasn't tried, and a large one may lie lower there. Relaxations ran to 0.015 eV/Å, looser than the program's default, on 4 k-points with a Gaussian smearing of 0.25 eV. Each energy is a single point on 23 k-points, at a smearing of 0.15 eV, with a search for lower electronic states, extrapolated to no smearing. In those the program solves a few k-points and interpolates to the rest, which isn't its default, and the search's trials take a coarser mesh. The other cells' meshes are about as dense. The other methods are such single points on r²SCAN's lowest structures, scaled to their own volume of CuAl2: PBEsol (480 eV, lengths × 1.0011) and RPBE (480 eV, lengths × 1.0199). Neighbours are an element's atoms up to 1.25 times as far as its nearest. A Bader charge is left out where the program warned that the basins are ill-defined. A segregation energy is a form's energy less that of the guest's lowest form in the perfect crystal, so a negative one means that the boundary binds it. Whether the guest would dissolve or precipitate isn't tested.", "known_errors": "In our tests on 6 cases in conducting compounds, twice the area moved the lowest segregation energy by 0.03 eV on average (3% of the mean size, and at most 0.05 eV), and the change in the work of separation by 0.02 eV on average (2% of the mean size, and at most 0.03 eV). Harder searches on other potentials found a form over 0.05 eV lower, in the bulk or at the boundary, in 1 of 20 random cases, and on the faces in 1 of 20. The wider cells were of NiAl, RuAl and TiN, the searches were in those, ZrN and TaN, and neither had a silicide or an antisite. An added guest in a conducting compound has many forms. ", "lab_check": "Too few measurements could be compared to pass or fail our segregation energies in conducting compounds. Against the only one, a loosely measured free energy in NiAl, r²SCAN bound the guest too strongly, by 438% of the measured size.", "clean_boundary": {"method": "r²SCAN", "crystal": "θ phase", "sigma": 5, "disorientation_deg": 36.87, "energy_J_m2": 0.562, "excess_volume_A": 0.13, "work_of_separation_J_m2": 2.14, "roomiest_hole_radius_A": 2.15, "roomiest_hole_radius_in_the_bulk_A": 1.85, "repeat_in_coincidence_cells": 1, "found_by": "A search of 3,098 trials on interatomic potentials, ranked by the learned PET-MAD, varied the grains' slide, the boundary's number of atoms and its repeat, at the crystal's composition. r²SCAN relaxed the lowest candidates, and this is the lowest of those that ended soundly, or the simplest that ties with it. "}, "doubts": ["Some of these results are doubtful; see the notes after them."], "in_the_perfect_crystal": [{"form": "interstitial", "r²SCAN": {"nearest_site_of_the_clean_cell_A": 1.35, "guest_to_neighbours_A": {"Al": [1.64, 1.64]}, "guest_Voronoi_volume_A3": 11.4, "largest_move_of_the_host_A": 0.28, "guest_Bader_charge_e": -0.94}}, {"form": "interstitial", "r²SCAN": {"nearest_site_of_the_clean_cell_A": 1.49, "guest_to_neighbours_A": {"Cu": [1.65], "Al": [1.74, 1.75]}, "guest_Voronoi_volume_A3": 9.3, "largest_move_of_the_host_A": 0.25, "above_the_lowest_eV": 0.48}}], "at_the_boundary": [{"form": "interstitial, 0.3 Å from the plane", "such_places_per_nm2": 2.2, "r²SCAN": {"nearest_site_of_the_clean_cell_A": 1.39, "guest_to_neighbours_A": {"Al": [1.71, 1.74]}, "guest_Voronoi_volume_A3": 13.9, "largest_move_of_the_host_A": 0.32, "segregation_energy_eV": -0.27}}, {"form": "interstitial, on the plane", "such_places_per_nm2": 2.2, "r²SCAN": {"nearest_site_of_the_clean_cell_A": 1.56, "guest_to_neighbours_A": {"Al": [1.69, 1.7]}, "guest_Voronoi_volume_A3": 12.0, "largest_move_of_the_host_A": 0.15, "segregation_energy_eV": -0.04}}, {"form": "interstitial, 1.4 Å from the plane", "such_places_per_nm2": 2.2, "r²SCAN": {"nearest_site_of_the_clean_cell_A": 1.11, "guest_to_neighbours_A": {"Al": [1.66, 1.66]}, "guest_Voronoi_volume_A3": 14.3, "largest_move_of_the_host_A": 0.61, "guest_Bader_charge_e": -0.89, "segregation_energy_eV": -0.04}}, {"form": "interstitial, 3.6 Å from the plane", "such_places_per_nm2": 2.2, "r²SCAN": {"nearest_site_of_the_clean_cell_A": 1.35, "guest_to_neighbours_A": {"Al": [1.63, 1.64]}, "guest_Voronoi_volume_A3": 11.7, "largest_move_of_the_host_A": 0.29, "guest_Bader_charge_e": -0.94, "segregation_energy_eV": 0.03}}, {"form": "interstitial, 4.1 Å from the plane", "such_places_per_nm2": 2.2, "r²SCAN": {"nearest_site_of_the_clean_cell_A": 1.33, "guest_to_neighbours_A": {"Al": [1.62, 1.62]}, "guest_Voronoi_volume_A3": 11.4, "largest_move_of_the_host_A": 0.29, "guest_Bader_charge_e": -0.94, "segregation_energy_eV": 0.03}}, {"form": "interstitial, 4.1 Å from the plane", "such_places_per_nm2": 2.2, "r²SCAN": {"nearest_site_of_the_clean_cell_A": 1.36, "guest_to_neighbours_A": {"Al": [1.64, 1.64]}, "guest_Voronoi_volume_A3": 11.2, "largest_move_of_the_host_A": 0.28, "guest_Bader_charge_e": -0.94, "segregation_energy_eV": 0.07}}], "lowest_form": {"segregation_energy_eV": {"r²SCAN": -0.27, "PBEsol": -0.2, "RPBE": -0.17}, "agreement": "The methods agree on the sign. In r²SCAN, PBEsol and RPBE the boundary binds the guest. They span 0.10 eV, or 37% of the largest."}, "cohesion": {"method": "The cell is parted at the weakest cut that was found for the clean boundary (others may be as weak) by 13 Å of vacuum, with a dipole correction, and relaxed. The change in the work of separation is the guest's energy on the faces less that in its lowest form at the boundary (Rice and Wang's measure), so a positive one strengthens it and a negative one embrittles it. This is ideal brittle parting, with no plasticity, and it matters only as far as the guest gathers there. r²SCAN relaxed 5 of the potential's forms on the faces.", "lab_check": "Too few measurements could be compared to pass or fail our changes to cohesion in conducting compounds. r²SCAN had the right sign for 0 of 2 guests that mechanical tests find to strengthen NiAl's boundaries, or for 2 of 2 with the guest left where the cut finds it. No other compound was checked.", "with_the_guest_in_its_lowest_form_on_or_just_under_either_face": {"form": "added, 0.9 Å beyond the outermost plane of a face that ends in Al and Cu", "r²SCAN": {"guest_to_neighbours_A": {"Cu": [1.63, 1.63]}, "largest_move_of_the_host_A": 0.11, "guest_Bader_charge_e": -0.29, "change_in_work_function_eV": 0.04, "segregation_energy_eV": -0.75}, "change_in_work_of_separation_eV_per_guest": {"r²SCAN": -0.48, "PBEsol": -0.53, "RPBE": -0.45}, "at_this_coverage": {"r²SCAN": {"J_m2": -0.08, "percent_of_the_clean_work": -3.9}}, "agreement": "The methods agree on the sign. In r²SCAN, PBEsol and RPBE it lowers the work of separation of the boundary. They span 0.08 eV, or 15% of the largest."}, "with_the_guest_left_where_that_cut_finds_it": {"form": "added, 0.8 Å beyond the outermost plane of a face that ends in Al and Cu", "r²SCAN": {"guest_to_neighbours_A": {"Al": [1.78, 1.81]}, "largest_move_of_the_host_A": 1.38, "guest_Bader_charge_e": -0.87, "change_in_work_function_eV": 0.04, "segregation_energy_eV": -0.31}, "change_in_work_of_separation_eV_per_guest": {"r²SCAN": -0.04, "PBEsol": -0.15, "RPBE": -0.11}, "at_this_coverage": {"r²SCAN": {"J_m2": -0.01, "percent_of_the_clean_work": -0.3}}, "agreement": "In PBEsol and RPBE it lowers the work of this parting, which isn't the easiest. In r²SCAN the value is within 0.05 eV of zero. They span 0.11 eV, or 73% of the largest."}}, "structure": {"about": "The lowest form at the boundary, relaxed in r²SCAN, in Å, from the guest outwards. The boundary is normal to z.", "cell": [[9.599, 0.0, 0.0], [-2.4, 9.489, 0.0], [0.0, 0.0, 26.826]], "atoms": "H 0.00 0.00 0.00; Al -0.01 -1.33 1.07; Al -0.02 1.73 -0.21; Al 2.44 0.77 -1.05; Al -2.47 0.75 -1.06; Al 0.00 0.31 -2.80; Al 2.47 0.76 1.65; Al -2.49 0.76 1.65; Cu 1.17 -3.02 -0.51; Cu -1.19 -3.02 -0.52; Al -0.01 1.44 3.19; Cu 1.20 -0.77 3.25; Cu -1.21 -0.76 3.25; Cu 1.21 2.95 1.60; Cu -1.23 2.95 1.60; Al 2.39 -1.57 -2.17; Al -2.40 -1.58 -2.18; Cu 1.19 2.52 -2.39; Cu -1.21 2.51 -2.39; Al 2.44 -2.40 1.72; Al -2.46 -2.39 1.72; Al 0.00 -2.88 -2.77; Al -0.01 -4.19 1.56; Al 0.00 4.63 0.42; Cu 1.20 -1.25 -4.36; Al -2.41 3.96 -0.76; Cu -1.20 -1.24 -4.37; Al 2.39 3.98 -0.77; Cu 3.62 -2.99 -0.51; Cu -3.64 -2.99 -0.51; Al 0.00 -2.92 3.81; Al 2.42 1.01 -4.10; Al -2.43 1.01 -4.10; Cu 3.60 -0.78 3.28; Cu -3.61 -0.77 3.29; Cu 3.57 3.01 1.64; Cu -3.59 3.01 1.64; Al 4.79 -1.04 0.89; Cu 3.60 2.54 -2.40; Cu -3.62 2.54 -2.40; Al -4.81 1.68 -0.13; Al 0.00 2.82 -4.66; Al -4.81 0.26 -2.66; Al -2.39 0.82 4.93; Al 2.41 0.82 4.93; Al 0.00 -0.48 5.56; Al 2.39 3.27 3.84; Al -2.40 3.27 3.84; Al 0.00 4.65 3.16; Al 2.39 -4.65 -2.28; Al -2.40 -4.64 -2.30; Cu 3.60 -1.24 -4.35; Cu -3.61 -1.24 -4.35; Al 0.00 0.40 -5.86; Al -4.81 1.45 3.19; Al 2.39 -2.28 5.00; Al -2.40 -2.28 5.00; Al 0.01 2.70 5.58; Al 4.79 -2.89 -2.78; Al 2.40 4.18 -3.98; Al -2.40 4.18 -3.98; Al 2.40 -3.46 -4.65; Al -2.40 -3.45 -4.66; Al 4.79 -4.16 1.55; Al 0.00 -2.80 -6.00; Al -4.82 4.62 0.39; Al 4.80 -2.92 3.81; Al 2.41 -1.02 -6.58; Al -2.40 -1.02 -6.59; Cu 1.21 -4.55 5.34; Cu -1.19 -4.54 5.35; Al -4.80 2.82 -4.65; Al -2.40 2.23 -6.48; Al 2.41 2.23 -6.48; Cu -1.18 1.14 7.19; Cu 1.22 1.13 7.18; Al 4.81 -0.48 5.58; Al 0.02 -2.88 6.83; Al -4.80 4.69 3.17; Al -4.80 0.41 -5.86; Cu 1.20 4.46 -6.23; Cu -1.20 4.46 -6.23; Al -4.79 2.70 5.59; Al -2.37 -1.10 7.42; Al 2.43 -1.10 7.42; Cu -3.59 -4.55 5.35; Cu 3.61 -4.54 5.34; Al -2.38 3.37 6.95; Al 2.41 3.37 6.95; Cu -3.58 1.14 7.19; Cu 3.62 1.14 7.19; Al 4.80 -2.80 -5.99; Cu -1.19 0.64 -8.08; Cu 1.21 0.65 -8.08; Al 0.01 2.90 -7.84; Cu -3.60 4.46 -6.23; Cu 3.60 4.46 -6.24; Al 0.02 -1.62 -8.42; Al 0.03 -0.44 8.76; Al 4.82 -2.88 6.84; Cu -3.59 0.65 -8.08; Cu 3.61 0.64 -8.08; Al -2.38 -3.41 -7.85; Al 2.42 -3.41 -7.85; Al -2.38 -4.30 7.56; Al 2.42 -4.30 7.56; Al 0.03 2.78 8.77; Cu -1.18 -2.65 9.05; Cu 1.24 -2.65 9.05; Al -4.79 2.89 -7.83; Al 0.02 -4.72 -8.50; Al 4.82 -1.62 -8.42; Al -2.37 1.43 9.44; Al 2.43 1.43 9.44; Al -2.38 -0.98 -9.61; Al 2.42 -0.98 -9.61; Al 4.82 -0.44 8.76; Cu -3.56 -2.65 9.06; Cu 3.62 -2.65 9.05; Al -2.38 2.32 -9.58; Al 2.42 2.32 -9.58; Al 0.02 0.91 -10.26; Al -4.77 2.78 8.78; Al -2.37 4.59 9.34; Al 2.43 4.59 9.33; Cu -1.17 -3.12 -10.16; Cu 1.23 -3.13 -10.16; Al 4.82 -4.72 -8.50; Al -2.37 -1.00 10.63; Al 2.43 -1.00 10.63; Al 0.03 4.15 -10.24; Al 0.04 0.76 11.11; Cu -3.57 -3.13 -10.16; Cu 3.63 -3.12 -10.16; Al -4.78 0.91 -10.26; Al 0.03 -2.29 11.21; Cu -1.16 3.08 11.04; Cu 1.23 3.08 11.04; Al -2.37 -4.14 10.74; Al 2.43 -4.14 10.74; Al 0.03 -1.51 -11.71; Cu -3.57 3.08 11.04; Cu 3.64 3.08 11.04; Al -4.77 4.15 -10.24; Al -2.37 0.25 -11.88; Al -4.76 0.76 11.11; Al 2.43 0.25 -11.88; Cu -1.19 2.60 -11.80; Cu 1.25 2.60 -11.80; Al 4.83 -2.29 11.21; Cu -3.55 2.60 -11.80; Cu 3.61 2.60 -11.80; Al 0.03 -4.65 -11.77; Al 4.83 -1.51 -11.71; Al -2.37 1.61 12.64; Al 2.43 1.61 12.64; Cu -1.19 -0.91 12.90; Cu 1.26 -0.91 12.90; Al -2.37 -2.83 -12.53; Al 0.03 0.97 -13.03; Al 2.43 -2.83 -12.53; Al 0.03 -4.61 12.35; Cu -3.54 -0.91 12.90; Cu 3.61 -0.91 12.90; Al 4.83 -4.65 -11.77; Al 0.03 3.98 13.29; Al -4.77 0.97 -13.03; Al 4.83 -4.61 12.35; Al -4.77 3.98 13.29"}, "notes_on_the_results": {"doubts": ["Some forms at the boundary were set aside, since their host stayed below the clean cell's energy without the guest. So that cell isn't its own lowest form."]}, "run_times": ["relaxations with the learned potential PET-MAD, which propose the guest's sites, 3 runs (96 to 168 atoms): 156 to 319 s each on 16 vCPUs (AMD EPYC, Intel Xeon).", "r²SCAN relaxation, 17 runs (96 to 169 atoms): 94 to 403 s each on 8 vCPUs (AMD EPYC, Intel Xeon).", "r²SCAN single point, with a search for lower electronic states, in the DFT code, 3 runs (96 to 97 atoms): 359 to 418 s each on 8 vCPUs (AMD EPYC).", "PBEsol stresses of the perfect crystal, for its lattice, in the DFT code (6 atoms): 51 s on 16 vCPUs (AMD EPYC).", "PBEsol single point, with a search for lower electronic states, in the DFT code, 2 runs (96 to 97 atoms): 186 to 230 s each on 8 vCPUs (AMD EPYC, Intel Xeon).", "RPBE stresses of the perfect crystal, for its lattice, in the DFT code (6 atoms): 49 s on 16 vCPUs (AMD EPYC).", "RPBE single point, with a search for lower electronic states, in the DFT code, 2 runs (96 to 97 atoms): 233 to 235 s each on 8 vCPUs (AMD EPYC).", "r²SCAN single point, with a search for lower electronic states, in the DFT code, 10 runs (168 to 169 atoms): 30 to 55 s each on one H200.", "PBEsol single point, with a search for lower electronic states, in the DFT code, 5 runs (168 to 169 atoms): 19 to 44 s each on one H200.", "RPBE single point, with a search for lower electronic states, in the DFT code, 5 runs (168 to 169 atoms): 25 to 37 s each on one H200.", "r²SCAN relaxation, 5 runs (168 to 169 atoms): 180 to 256 s each on 16 vCPUs (AMD EPYC).", "r²SCAN relaxation, 3 runs (168 to 169 atoms): 16 to 22 s each on one H200."]}